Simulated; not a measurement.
{"formula": "Co3FeSe4", "space_group": "Cm", "property": "band gap", "method": {"name": "HSE06, without phonons or spin–orbit coupling", "program": "dft", "known_error": "In our tests on 44 magnetic insulators of 3d metals, HSE06 missed the measured gap, mostly an edge of absorption, by 0.7 eV on average, and was usually too wide."}, "notes": ["The least direct gap is taken within one spin.", "HSE06's band edges were sought on its k-mesh, at points where the ground state's bands lie at or near their edges, and where its own levels pointed to a narrower gap. So a place that symmetry doesn't fix is usually taken from those bands, and is only rough.", "HSE06 can open a false gap in a magnetic chalcogenide, pnictide or intermetallic compound of V, Cr, Fe, Co or Ni that is really a metal, or make a real gap far too wide: in one of our tests three times the measured one.", "Coordinates of k are in the reciprocal axes of the conventional cell.", "The remaining notes are on the crystal's structure and ground state.", "r²SCAN can give a metal moments that are too large, or that the real one lacks, and can choose the wrong order."], "caution": "The crystal's structure or ground state is in some doubt; see the notes after the results.", "values": {"band_gap_eV": 1.42, "gap_type": "between opposite spins", "valence_top_at": "zone-boundary point k = (0.5, 0.5, 0)", "conduction_bottom_at": "Γ", "least_direct_gap_eV": 1.94, "least_direct_gap_at": "near k = (0.33, 0.33, 0)"}, "structure": {"cell": {"a": 7.896, "b": 7.897, "c": 5.4, "beta": 91.39}, "sites": [["Co", "2a", 0, 0, 0], ["Co", "4b", 0.2312, 0.2527, 0.4992], ["Fe", "2a", 0.9783, 0, 0.5001], ["Se", "2a", 0.2404, 0, 0.747], ["Se", "2a", 0.7342, 0, 0.7578], ["Se", "4b", 0.4784, 0.2474, 0.2461]], "relaxed_in": "r²SCAN", "starting_structure": "a calculated one from the Alexandria database"}, "ground_state": {"method": "r²SCAN", "program": "dft", "energy_above_hull_meV_per_atom": 39, "band_gap_eV": 0.0, "magnetic_order": "ferrimagnetic", "kind_of_order_is_decided_in_this_method": false}, "notes_on_the_results": {"notes": ["The valence top is in the minority spin, and the conduction bottom in the other.", "The structure was relaxed as a metal's, since r²SCAN leaves it no gap.", "The remaining notes are on the crystal's structure and ground state.", "The crystal's relaxation began in space group P-43m with 8 atoms in the primitive cell, and didn't keep that symmetry.", "The magnetic order is undecided, since the lowest states are too close to rank with confidence.", "The ground state's bands, in r²SCAN, touch or overlap only slightly, and that functional can close a real gap."]}, "run_times": {"this_property": ["HSE06 single point with band energies (8 atoms, 108 k-points, bands at 5 k-points, spin-polarised): 2.8 min on 16 vCPUs (AMD EPYC)."]}}